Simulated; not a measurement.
{"formula": "Pr3Cu3Sb4", "space_group": "I-43d", "property": "effective masses", "method": {"name": "r²SCAN without spin–orbit coupling or phonons, as the bare bands' conductivity masses, averaged over each edge's carriers at 300 K", "program": "Our DFT code and BoltzTraP2 26.3.1", "known_error": "We have no test with 4f electrons in the core, and in our tests against HSE06 with spin–orbit coupling, r²SCAN's mean masses were 8% off for the electrons of 12 semiconductors and 13% off for the holes of nine, which were mostly too light."}, "notes": ["The distance to the next band is the least at one k-point, among the states within 0.1 eV of the edge.", "Spin–orbit coupling on its heavy atoms can change the masses markedly.", "Real 4f levels, which are left out, can lie within the gap, and then take the place of a band edge.", "Spin–orbit coupling splits a degenerate valence top, and in our tests on nine cubic crystals made the holes' density-of-states mass 1.8 times lighter.", "Coordinates of k are in the reciprocal axes of the conventional cell.", "The remaining notes are on the crystal's structure and ground state.", "Pr is calculated as trivalent, with its 4f electrons held in the core, so their moment and levels are left out. Its PAW file is pslibrary's, regenerated with an added f projector that was set by agreement with VASP.", "The ground state's values with spin–orbit coupling are our DFT code's without it, plus the changes that VASP finds in r²SCAN, since our DFT code can't add it with our PAW files that hold 4f electrons in the core."], "caution": "The crystal's structure or ground state is in some doubt; see the notes after the results.", "values": {"electron_mass_mₑ": 0.25, "electron_density_of_states_mass_mₑ": 0.38, "effective_density_of_conduction_states_at_300_K_per_cm3": 5.9e+18, "conduction_bottom_at": "Γ", "distance_to_the_next_conduction_band_eV": 0.0, "hole_mass_mₑ": 0.83, "hole_density_of_states_mass_mₑ": 3.6, "effective_density_of_valence_states_at_300_K_per_cm3": 1.7e+20, "valence_top_at": "near k = (0.24, 0.05, 0)", "distance_to_the_next_valence_band_eV": 0.0}, "structure": {"cell": {"a": 9.803}, "sites": [["Pr", "12a", 0.375, 0, 0.25], ["Cu", "12b", 0.875, 0, 0.25], ["Sb", "16c", 0.0783, 0.0783, 0.0783]], "relaxed_in": "r²SCAN", "starting_structure": "a calculated one from the Materials Project"}, "ground_state": {"method": "r²SCAN", "program": "our DFT code", "energy_above_hull_meV_per_atom": 4, "magnetic_order_without_4f_moments": "none"}, "notes_on_the_results": {"notes": ["Two bands meet at the conduction bottom.", "Two bands meet at the valence top.", "The remaining notes are on the crystal's structure and ground state.", "The ground state's band edges weren't searched for again with spin–orbit coupling, so its gap with that may be too wide.", "Without spin–orbit coupling, a narrow gap in r²SCAN of a compound of Sb, Te, Hg or Tl can be too wide as well as too narrow."]}, "run_times": {"this_property": ["Our DFT code, r²SCAN single point with band energies, 2 runs (20 atoms, 4×4×4 k-mesh): 36 s (bands at 1 k-point) and 39 s (bands at 10 k-points) on 4 vCPUs (AMD EPYC).", "Our DFT code, r²SCAN single point with band energies, 5 runs (20 atoms, 4×4×4 k-mesh): from 38 s (bands at 59 k-points) to 2.2 min (bands at 320 k-points) on 16 vCPUs (AMD EPYC), summing to 6.1 min.", "BoltzTraP2, band interpolation and Boltzmann transport (20 atoms, 5 bands, 292 irreducible k-points): 6 s on 4 vCPUs (AMD EPYC).", "Together these used 1.7 vCPU-hours."]}}